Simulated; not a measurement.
{"formula": "SrCaGe", "space_group": "P-62m", "property": "relaxed structure and formation energy", "method": {"name": "r²SCAN", "program": "dft", "known_error": "On alloys and other crystals with few anions or none in our tests, it missed measured formation enthalpies by 0.05 eV per atom and volumes by 1.5% on average. Its competing phases and elements may have used any of our builds. Put on one zero, their energies agreed within 0.13 meV per atom in nine of ten, but about one magnetic run in fifty ended in another state."}, "notes": ["A learned potential took the relaxation's first steps, and DFT finished it. No distortion of lower symmetry was looked for, except any that an order of spins or orbitals brings, so the crystal may be unstable against one.", "The hull is built from a list of measured and predicted phases of these elements, in the same method. Most of those were relaxed by a learned potential and then loosely by DFT, which in a few left the potential's cell as it was.", "A label such as Ge1 counts that element's sites, in the structure's order.", "The formation energy is relative to fcc Sr (ferromagnetic in r²SCAN, unlike the real metal; the moments lower that metal by about 8 meV per Sr atom), fcc Ca and diamond Ge."], "caution": "Some of these results are doubtful; see the notes after them.", "values": {"formation_energy_eV_per_atom": -0.686, "energy_above_hull_meV_per_atom": 42, "cohesive_energy_eV_per_atom": 3.27, "band_gap_eV": 0.06, "gap_is_direct": true, "least_direct_gap_eV": 0.06, "density_g_per_cm3": 3.62, "volume_Å3_per_atom": 30.62, "magnetic_order": "none", "dimensions_of_bonding": 3, "is_polar": false, "nearest_neighbours_Å": {"Ca–Ge": 3.05, "Sr–Ge": 3.39}, "neighbours": {"Sr": "5 Ge (1 at 3.39 and 4 at 3.43 Å), 6 Ca (2 at 3.58 and 4 at 3.83 Å) and 4 Sr at 4.21 Å", "Ca": "4 Ge (2 at 3.05 and 2 at 3.20 Å), 6 Sr (2 at 3.58 and 4 at 3.83 Å) and 2 Ca at 3.61 Å", "Ge1": "6 Ca at 3.20 Å and 3 Sr at 3.39 Å", "Ge2": "3 Ca at 3.05 Å and 6 Sr at 3.43 Å"}, "lowest_mixture_of_other_formulas": [{"formula": "SrCa3Ge2", "space_group": "Pmc2_1", "share_of_atoms": 0.667, "formation_energy_eV_per_atom": -0.72, "structure_is_from": "Alexandria"}, {"formula": "Sr2Ge", "space_group": "Pnma", "share_of_atoms": 0.333, "formation_energy_eV_per_atom": -0.649, "structure_is_from": "the Materials Project"}], "energy_above_that_mixture_meV_per_atom": 10}, "measured": ["Measured on SrCaGe (Pnma): volume 30.77 Å³/atom (diffraction)."], "structure": {"cell": {"a": 8.093, "c": 4.858}, "sites": [["Sr", "3f", 0.4183, 0, 0], ["Ca", "3g", 0.7427, 0, 0.5], ["Ge", "1a", 0, 0, 0], ["Ge", "2d", "1/3", "2/3", 0.5]], "relaxed_in": "r²SCAN", "before_relaxation": {"source": "a calculated one from the Open Quantum Materials Database", "space_group": "P-62m", "cell": {"a": 8.124, "c": 4.871}, "sites": [["Sr", "3f", 0.4206, 0, 0], ["Ca", "3g", 0.7449, 0, 0.5], ["Ge", "1a", 0, 0, 0], ["Ge", "2d", "1/3", "2/3", 0.5]]}}, "notes_on_the_results": {"notes": ["With a gap as narrow as this crystal's, r²SCAN can put the wrong valley lowest, as it does in Ge.", "The crystal lies 42 meV per atom above another structure of this formula, a measured one (COD 1528698) in space group Pnma. That structure has a formation energy of −0.728 eV per atom and 30.5 Å³ per atom, and is listed with 12 atoms in its primitive cell. On its own mesh of k-points, that structure's gap is 0.8 eV in r²SCAN (a full calculation, which looks between those k-points, may find it up to 1 eV narrower, or closed).", "No moments survive from a start with parallel spins.", "The band gap is direct, at Γ.", "In r²SCAN, a gap as narrow as this crystal's is often half the real one, or less."]}, "run_times": {"relaxation_and_ground_state": ["The learned potential PET-MAD, first guess at the structure, which DFT may not use (9 atoms): 12 s on 4 vCPUs (AMD EPYC).", "r²SCAN single point, 4 runs (9 atoms): from 9 s (175 k-points, light settings) to 26 s (360 k-points) on 4 vCPUs (AMD EPYC), summing to 73 s.", "r²SCAN relaxation (9 atoms, 200 k-points, 5 steps): 13 s on 16 vCPUs (AMD EPYC).", "r²SCAN single point with band energies (9 atoms, 200 k-points, bands at 88 k-points): 13 s on 16 vCPUs (AMD EPYC).", "r²SCAN single point with band energies, 2 runs (9 atoms, 200 k-points): 13 s (bands at 3 k-points) and 15 s (bands at 4 k-points) on 4 vCPUs (AMD EPYC).", "Together these used 14 vCPU-minutes."]}}